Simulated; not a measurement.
{"step": "CN* → C* + N*", "face": "Ru(10-11)", "about": "Part of a network of reactions for the thermal atomic layer deposition of Ru on itself. The slab was cut from the crystal at rev-vdW-DF2's lattice (a = 2.711, c = 4.276 Å), and is 6.5 Å thick, with its lowest 50% of atoms held. In rev-vdW-DF2 its surface energy is 10% above that of the lowest face that was tried, (0001). In rev-vdW-DF2's tests of this slab with Cl, CO and an adatom, a finer k-mesh than the energies' moved an energy of adsorption by up to 0.02 eV (1.0%), a wider cell (where the site was the same) by 0.008 eV (0.4%), and more held layers by 0.09 eV (4.8%), where the percentages are of those energies' mean size.", "method": "Plane-wave PAW DFT in our DFT code. rev-vdW-DF2 made the structures and vibrations, from starts that learned potentials proposed, and r²SCAN+rVV10, optB88-vdW and RPBE are single points on those structures. optB88-vdW is close kin to rev-vdW-DF2, so their agreement shows little, and RPBE has no dispersion, so it binds large fragments too weakly. A star marks what is adsorbed. Each fragment is alone in its cell on a clean face, where a film that grows is crowded and rough. Energies are electronic, with no zero-point energy unless they say so. The slab is Ru56, with its lowest 28 atoms held, in a cell of 0.93 nm² by 20 Å, with a dipole correction. Its k-mesh is 2×2 shifted for structures and 3×3 for energies, which are extrapolated from a Gaussian smearing of 0.2 eV. Each energy had a search for lower electronic states. rev-vdW-DF2's also tested for a magnet, and the other methods have spin only where it found one. Wavenumbers are with the slab held still, so by the reduced mass the stretch of a bond to one of its atoms is too low, by up to about half where that atom is much the lighter. Reactants and products are each at their lowest found, and apart, from runs that aren't among those timed here. Atoms count as bonded within 1.22 times the sum of their covalent radii plus 0.1 Å, and hollows of different stacking aren't told apart.", "search": "The learned potential PET-MAD began 18 scans and 40 guesses with the bonds half made, and refined the lowest, which it also tried at 24 other places. Another learned potential climbed from 32 copies of the lowest tops. DFT tried 2 of the lowest paths, and a lower one may exist. Moves between sites and conformers are taken to be faster than the step. One calculator jumped between all these structures, which is the likely cause of any warning on its trajectory's energy.", "known_errors": ["Against 15 barriers of small molecules on Ru, Rh, Ir and NiAl, derived from measurements (three are those of functionals that match molecular beams, one of them RPBE), the mean absolute error was 0.41 eV (46% of the mean size) in rev-vdW-DF2, 0.50 (55%) in r²SCAN+rVV10, 0.35 (39%) in optB88-vdW and 0.16 (18%) in RPBE. On average rev-vdW-DF2 put the 7 from the gas 0.56 eV (77%) too low, the 5 splittings on the surface 0.29 eV (31%) too low and the 3 recombinations 0.28 eV (22%) too high. In rev-vdW-DF2, 29 differences between them of over 0.2 eV (0.87 on average) were 58% off, and 86% had the right sign. So rev-vdW-DF2 missed our pass mark (0.2 eV and 25%, with differences under 50% off and 85% right in sign). RPBE met it. Trends between faces are barely tested. No measured case had a halogen, a precursor or a large ligand, or was on Mo or a silicide.", "A random 162 steps were searched again on PET-MAD alone, about three times as hard and from another seed. In rev-vdW-DF2 its top was over 0.1 eV lower (about 14% of a typical barrier) in 24, and that much higher in 11. Only 10 of the lower ones were converged saddles that lead to the products, and those were at most 0.5 eV lower.", "As a test of the program alone, VASP made r²SCAN+rVV10 single points on the same structures for 1099 steps of smaller fragments without spin. Its barriers differed from our DFT code's by a mean 0.004 eV (0.6% of their mean size), and by at most 0.03."], "outcome": "The top is a saddle that was converged on DFT's forces, with a negative curvature along its mode. DFT relaxations from its two sides gave the structures before and after it. Those could stop at 0.05 eV/Å, so either may be a shelf and no true minimum.", "top_above_the_reactants_eV": {"rev-vdW-DF2": 1.18, "r²SCAN+rVV10": 1.21, "optB88-vdW": 1.3, "RPBE": 1.27, "range": "0.12 eV, 10% of their mean size (0.12 eV without RPBE)"}, "reaction_energy_eV": {"rev-vdW-DF2": -0.94, "r²SCAN+rVV10": -1.04, "optB88-vdW": -0.81, "RPBE": -0.79, "range": "0.25 eV, 28% of their mean size (0.23 eV without RPBE)", "signs": "agree"}, "rates": {"about": "By transition-state theory, at kT/h over the highest in free energy of the top and the two sides, with no tunnelling, diffusion or count of equivalent paths. Where two fragments meet, a constant is per site, and is to be multiplied by both coverages. The adsorbate's atoms vibrate harmonically on a rigid slab, with imaginary modes and those under 50 cm⁻¹ raised to that, which understates the entropy of what is loosely bound.", "°C": [200, 300, 400], "forward": {"rev-vdW-DF2_zero_point_change_to_the_top_eV": -0.06, "rev-vdW-DF2_prefactor_over_the_top_at_300_°C_per_s": "7.4e+12", "log10_rate_constant_per_s": {"rev-vdW-DF2": [1.0, 3.1, 4.6], "r²SCAN+rVV10": [0.6, 2.8, 4.4], "optB88-vdW": [-0.3, 2.0, 3.7], "RPBE": [0.0, 2.3, 3.9], "range": [1.3, 1.1, 0.9], "range_without_RPBE": [1.3, 1.1, 0.9]}}, "backward": {"rev-vdW-DF2_zero_point_change_to_the_top_eV": -0.03, "rev-vdW-DF2_prefactor_over_the_top_at_300_°C_per_s": "8.2e+12", "log10_rate_constant_per_s": {"rev-vdW-DF2": [-9.4, -5.4, -2.7], "r²SCAN+rVV10": [-10.7, -6.6, -3.6], "optB88-vdW": [-9.2, -5.3, -2.6], "RPBE": [-8.7, -4.9, -2.2], "range": [2.0, 1.7, 1.4], "range_without_RPBE": [1.5, 1.3, 1.0]}}}, "in_rev-vdW-DF2": {"apart": {"CN*": "C to 4 Ru; N to 2 Ru", "C*": "C to 5 Ru", "N*": "N to 4 Ru"}, "along_the_path": {"before": {"eV_against_the_top_on_the_structures_mesh": -1.0, "parting_C1–N2_Å": 1.28, "bonded": "C to 4 Ru; N to 2 Ru"}, "top": {"eV_against_the_top_on_the_structures_mesh": 0.0, "parting_C1–N2_Å": 1.76, "bonded": "C to 5 Ru; N to 3 Ru"}, "after": {"eV_against_the_top_on_the_structures_mesh": -0.88, "parting_C1–N2_Å": 2.54, "bonded": "C to 5 Ru; N to 3 Ru"}}, "at_the_top": {"bonds_to_the_slab_Å": {"C1–Ru(s)": [2.06, 2.07, 2.07, 2.08, 2.49], "N2–Ru(s)": [2.02, 2.02, 2.02]}, "own_bonds_Å": {"C1–N2": 1.76}, "bader_charge_e": -1.29, "bader_charges_e": {"C1": -0.53, "N2": -0.76}, "work_function_eV": {"clean": 5.2, "with_it": 5.33}, "d_band_centre_of_the_bonded_atoms_when_clean_eV": -1.45, "largest_move_of_a_slab_atom_Å": 0.17, "wavenumbers_cm-1": "510i 304 356 374 494 512", "structure_Å": "C1 0.00 0.00 0.51; N2 1.67 0.01 1.06; Ru(s) -0.34 0.00 -1.96; Ru(s) 1.22 1.51 -0.21; Ru(s) 1.23 -1.50 -0.21; Ru(s) -1.48 -1.37 0.05; Ru(s) -1.48 1.38 0.05; Ru(s) 3.42 0.00 0.05"}}, "run_times": ["a search for a fragment's poses with the learned potential PET-MAD (58 atoms): 78 s on 16 vCPUs (AMD EPYC).", "a search for a step's saddles with the learned potential PET-MAD (58 atoms): 478 s on 16 vCPUs (Intel Xeon).", "rev-vdW-DF2 search for a saddle and its ends in our DFT code, with the learned potential PET-MAD choosing the steps (58 atoms): 496 s on 16 vCPUs (Intel Xeon).", "rev-vdW-DF2 relaxation of a slab in our DFT code (56 atoms): 27 s on 16 vCPUs (AMD EPYC).", "rev-vdW-DF2 single point on a slab in our DFT code, with a search for lower electronic states, 3 runs (56 to 58 atoms): 19 to 235 s each on 16 vCPUs (AMD EPYC, Intel Xeon).", "r²SCAN+rVV10 single point on a slab in our DFT code, with a search for lower electronic states, 2 runs (56 to 58 atoms): 101 to 122 s each on 16 vCPUs (AMD EPYC).", "optB88-vdW single point on a slab in our DFT code, with a search for lower electronic states, 2 runs (56 to 58 atoms): 26 to 35 s each on 16 vCPUs (AMD EPYC).", "RPBE single point on a slab in our DFT code, with a search for lower electronic states, 2 runs (56 to 58 atoms): 19 s each on 16 vCPUs (AMD EPYC).", "searches for saddles and their ends with a learned potential, and not DFT (58 atoms): 11 s on one shared H100.", "rev-vdW-DF2 force constants of an adsorbate by finite differences in our DFT code (58 atoms): 188 s on 16 vCPUs (Intel Xeon)."]}